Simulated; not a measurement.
{"formula": "Sr2MgCl6", "space_group": "P2_1/c", "property": "band gap", "method": {"name": "HSE06, without phonons or spin–orbit coupling, but for the values that name the coupling", "program": "dft"}, "values": {"band_gap_eV": 6.97, "gap_type": "direct", "valence_top_at": "Γ", "conduction_bottom_at": "Γ", "least_direct_gap_eV": 6.97, "band_gap_with_spin_orbit_eV": 6.96}, "structure": {"cell": {"a": 6.453, "b": 7.515, "c": 11.106, "beta": 123.74}, "sites": [["Sr", "4e", 0.2831, 0.107, 0.745], ["Mg", "2a", 0, 0, 0], ["Cl", "4e", 0.1397, 0.0299, 0.2536], ["Cl", "4e", 0.214, 0.701, 0.056], ["Cl", "4e", 0.3764, 0.1656, 0.0548]], "relaxed_in": "r²SCAN+rVV10", "starting_structure": "a calculated one from the Alexandria database"}, "ground_state": {"method": "r²SCAN+rVV10", "program": "dft", "energy_above_hull_meV_per_atom": 2, "band_gap_eV": 6.33, "magnetic_order": "none"}, "notes_on_the_results": {"notes": ["The gap with spin–orbit coupling is HSE06's, less the 0.01 eV that the coupling takes from the gap in r²SCAN on this structure."], "on_the_method": {"known_error": "In our tests on 19 halides to which it gave over 6 eV, HSE06 was 2 eV narrower than the measured gap on average."}}, "run_times": {"this_property": ["HSE06 single point with band energies (18 atoms, 12 k-points, bands at 7 k-points): 48 s on 16 vCPUs (Intel Xeon).", "r²SCAN single point (18 atoms, 24 k-points): 15 s on 4 vCPUs (Intel Xeon).", "r²SCAN single point (18 atoms, 96 k-points): 16 s on 16 vCPUs (Intel Xeon).", "r²SCAN single point with band energies (18 atoms, 24 k-points, bands at 73 k-points): 14 s on 16 vCPUs (Intel Xeon).", "r²SCAN single point with band energies (18 atoms, 24 k-points, bands at 5 k-points): 20 s on 4 vCPUs (Intel Xeon).", "r²SCAN+SOC single point with band energies (18 atoms, 24 k-points, with a search for the band edges over many further k-points): 24 s on 16 vCPUs (Intel Xeon).", "Together these used 30 vCPU-minutes.", "Of these, the runs added for a study of the band edges with spin–orbit coupling (methods run: r²SCAN, r²SCAN+SOC) used 17 vCPU-minutes.", "A calculation may also rest on runs that weren't added for it."]}}